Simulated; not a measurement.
{"series": "the step X–H → bare X + H in a nearby bond, in a cell of charge +1 (X is the site's own atom), at the dangling bonds in a stack of Al₂O₃ on As-terminated In₀.₅Ga₀.₅As(001)", "what_changes": "the site", "about": "These values are gathered from the members' own records, and the series may have further members that aren't given here. A pair of members is compared in the methods that have both. The methods disagree on it if two put it in opposite orders, each by more than any stated margin, and it's otherwise too close to tell if one is within that margin. Signs are counted likewise. A percentage is null where the mean size is within the margin. Agreement between methods doesn't show that they're right.", "quantities": [{"quantity": "the reverse barrier, in eV", "methods_and_checks": ["Plane-wave PAW DFT, with waves that fade out about a cutoff of 510 eV and end at 561, the one k-point (¼, ¼, ¼) and 0.01 eV of Gaussian smearing. A learned potential proposed each route, and r²SCAN and HSE06 each relaxed its ends and its elastic band, unless a member's note says otherwise. The other hybrids are single points on HSE06's path, and the other functionals on r²SCAN's. Each member has its own lowest route, so the partner atoms can differ, as well as what the series changes. A route has a start and an end. Each is this route's own local minimum, with the reactants or the products side by side, and their lowest form can lie well under it. Against 10 measured activation energies of H₂'s reaction with dangling bonds and of the H's loss, with zero-point terms, HSE06 was 0.35 eV off on average (16% of their size). That missed our marks, but beat predicting no change between like cases. The others' mean misses were: HISS 0.36 eV (17%), r²SCAN 0.39 eV (18%). At the Si and Ge of a channel, its barriers counted from H₂ in the gas were on average 0.33 eV too low (21%), and its energies to free an H atom 0.48 eV too high (18%). Some of the measured barriers count from H₂ dissolved in the oxide, which could move that first error by 0.1 eV (6%) either way. Those are all in Si, SiGe, SiC or SiO₂, and no other material's, passivant's or step's energy was checked. For Al₂O₃ on As-terminated In₀.₅Ga₀.₅As(001), the HSE06 barrier for holes from In₀.₅Ga₀.₅As into amorphous Al₂O₃, as a mean over its interfaces, is 1.17 eV (44%) over one laboratory's measurement. For Al₂O₃ on As-terminated In₀.₅Ga₀.₅As(001), the HSE06 barrier for electrons from the valence edge of In₀.₅Ga₀.₅As into amorphous Al₂O₃, as a mean over its interfaces, is 1.76 eV (52%) under the median of 2 laboratories' measurements. On Al₂O₃ on As-terminated In₀.₅Ga₀.₅As(001): Its faces' As was allowed to bond to the film's metal but not to O, which sets a large dipole. Seven As atoms there are threefold. In HSE06 the film's bands, and probably its defects' levels with them, lie 1.7 eV lower against the channel than on a cation-terminated (001) face, and the barrier for electrons is 1.1 eV in place of 2.8. Measured barriers are nearer the latter."], "members": [{"member": "a dangling bond on As, backed by one Al, one Ga and one In, at H106, 1.1 Å into the In₀.₅Ga₀.₅As from interface 1, the upper As-terminated (001) face of In₀.₅Ga₀.₅As under Al₂O₃", "note": "In HSE06 and r²SCAN H248 ends on As87 alone, and not midway in a bond. In HSE06 and r²SCAN an atom over 5 Å away moves by over 0.4 Å between the ends, so the energies may include a change in the stack itself.", "HSE06": 0.69, "HISS": 0.92, "r²SCAN": 0.6}, {"member": "a dangling bond on As, backed by one Al, one Ga and one In, at H107, 1.0 Å into the In₀.₅Ga₀.₅As from interface 2, the lower As-terminated (001) face of In₀.₅Ga₀.₅As under Al₂O₃", "note": "In HSE06 and r²SCAN H248 ends on As3 alone, and not midway in a bond. In HSE06 and r²SCAN the program warned that an end may lie above its minimum, which would make the barrier from it too low. In HSE06 the path passes a well of at least 1.30 eV, which may come from a detour of the band, and only one of its tops was climbed. In HSE06 the path dips at least 0.09 eV under its start on that side of the top, so the barrier from that dip is higher. In r²SCAN the path passes a well of at least 1.03 eV, which may come from a detour of the band, and only one of its tops was climbed. In r²SCAN the path dips at least 0.08 eV under its start on that side of the top, so the barrier from that dip is higher. In r²SCAN another route's end, with the products placed otherwise, lies 0.30 eV under this one's, so the barrier from there is that much higher. The two paths differ in whether O206–Al234 changes, so some of the functionals' spread may come from that.", "HSE06": 0.68, "HISS": 0.78, "r²SCAN": 0.61}], "agreement": {"margin": 0.05, "all methods": {"on_each_member's_sign": {"agree": 2, "disagree": 0}, "on_each_pair's_order": {"agree": 0, "disagree": 0, "too_close_to_tell": 1}}, "HISS against HSE06": {"on_each_member's_sign": {"agree": 2, "disagree": 0}, "on_each_pair's_order": {"agree": 0, "disagree": 0, "too_close_to_tell": 1}, "mean_difference": 0.165, "mean_absolute_difference_as_percent_of_the_mean_size": 24.1, "mean_absolute_difference_in_changes_between_members_as_percent_of_their_mean_size": null}, "r²SCAN against HSE06": {"on_each_member's_sign": {"agree": 2, "disagree": 0}, "on_each_pair's_order": {"agree": 0, "disagree": 0, "too_close_to_tell": 1}, "mean_difference": -0.08, "mean_absolute_difference_as_percent_of_the_mean_size": 11.7, "mean_absolute_difference_in_changes_between_members_as_percent_of_their_mean_size": null}}}, {"quantity": "the top's height over the separated reactants, with the site neutral, any molecule in the gas and any carrier at the band edge of In₀.₅Ga₀.₅As, in eV", "methods_and_checks": ["Plane-wave PAW DFT, with waves that fade out about a cutoff of 510 eV and end at 561, the one k-point (¼, ¼, ¼) and 0.01 eV of Gaussian smearing. A learned potential proposed each route, and r²SCAN and HSE06 each relaxed its ends and its elastic band, unless a member's note says otherwise. The other hybrids are single points on HSE06's path, and the other functionals on r²SCAN's. Each member has its own lowest route, so the partner atoms can differ, as well as what the series changes. A route has a start and an end. Each is this route's own local minimum, with the reactants or the products side by side, and their lowest form can lie well under it. Against 10 measured activation energies of H₂'s reaction with dangling bonds and of the H's loss, with zero-point terms, HSE06 was 0.35 eV off on average (16% of their size). That missed our marks, but beat predicting no change between like cases. The others' mean misses were: HISS 0.36 eV (17%), r²SCAN 0.39 eV (18%). At the Si and Ge of a channel, its barriers counted from H₂ in the gas were on average 0.33 eV too low (21%), and its energies to free an H atom 0.48 eV too high (18%). Some of the measured barriers count from H₂ dissolved in the oxide, which could move that first error by 0.1 eV (6%) either way. Those are all in Si, SiGe, SiC or SiO₂, and no other material's, passivant's or step's energy was checked. For Al₂O₃ on As-terminated In₀.₅Ga₀.₅As(001), the HSE06 barrier for holes from In₀.₅Ga₀.₅As into amorphous Al₂O₃, as a mean over its interfaces, is 1.17 eV (44%) over one laboratory's measurement. For Al₂O₃ on As-terminated In₀.₅Ga₀.₅As(001), the HSE06 barrier for electrons from the valence edge of In₀.₅Ga₀.₅As into amorphous Al₂O₃, as a mean over its interfaces, is 1.76 eV (52%) under the median of 2 laboratories' measurements. On Al₂O₃ on As-terminated In₀.₅Ga₀.₅As(001): Its faces' As was allowed to bond to the film's metal but not to O, which sets a large dipole. Seven As atoms there are threefold. In HSE06 the film's bands, and probably its defects' levels with them, lie 1.7 eV lower against the channel than on a cation-terminated (001) face, and the barrier for electrons is 1.1 eV in place of 2.8. Measured barriers are nearer the latter."], "members": [{"member": "a dangling bond on As, backed by one Al, one Ga and one In, at H106, 1.1 Å into the In₀.₅Ga₀.₅As from interface 1, the upper As-terminated (001) face of In₀.₅Ga₀.₅As under Al₂O₃", "note": "In HSE06 and r²SCAN H248 ends on As87 alone, and not midway in a bond. In HSE06 and r²SCAN an atom over 5 Å away moves by over 0.4 Å between the ends, so the energies may include a change in the stack itself.", "HSE06": 1.35, "HISS": 1.46, "r²SCAN": 1.41}, {"member": "a dangling bond on As, backed by one Al, one Ga and one In, at H107, 1.0 Å into the In₀.₅Ga₀.₅As from interface 2, the lower As-terminated (001) face of In₀.₅Ga₀.₅As under Al₂O₃", "note": "In HSE06 and r²SCAN H248 ends on As3 alone, and not midway in a bond. In HSE06 and r²SCAN the program warned that an end may lie above its minimum, which would make the barrier from it too low. In HSE06 the path passes a well of at least 1.30 eV, which may come from a detour of the band, and only one of its tops was climbed. In HSE06 the path dips at least 0.09 eV under its start on that side of the top, so the barrier from that dip is higher. In r²SCAN the path passes a well of at least 1.03 eV, which may come from a detour of the band, and only one of its tops was climbed. In r²SCAN the path dips at least 0.08 eV under its start on that side of the top, so the barrier from that dip is higher. In r²SCAN another route's end, with the products placed otherwise, lies 0.30 eV under this one's, so the barrier from there is that much higher. The two paths differ in whether O206–Al234 changes, so some of the functionals' spread may come from that.", "HSE06": 1.44, "HISS": 1.49, "r²SCAN": 1.56}], "agreement": {"margin": 0.05, "all methods": {"on_each_member's_sign": {"agree": 2, "disagree": 0}, "on_each_pair's_order": {"agree": 0, "disagree": 0, "too_close_to_tell": 1}}, "HISS against HSE06": {"on_each_member's_sign": {"agree": 2, "disagree": 0}, "on_each_pair's_order": {"agree": 0, "disagree": 0, "too_close_to_tell": 1}, "mean_difference": 0.08, "mean_absolute_difference_as_percent_of_the_mean_size": 5.7, "mean_absolute_difference_in_changes_between_members_as_percent_of_their_mean_size": 66.7}, "r²SCAN against HSE06": {"on_each_member's_sign": {"agree": 2, "disagree": 0}, "on_each_pair's_order": {"agree": 1, "disagree": 0}, "mean_difference": 0.09, "mean_absolute_difference_as_percent_of_the_mean_size": 6.5, "mean_absolute_difference_in_changes_between_members_as_percent_of_their_mean_size": 66.7}}}]}